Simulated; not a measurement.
{"formula": "CuZn2AlSe4", "space_group": "I-42m", "property": "point defect", "of": {"defect": "Zn vacancy"}, "method": {"name": "HSE06 supercell at one k-point, with the atoms held where r²SCAN left them after a search in PBEsol, and corrected for its size", "program": "VASP 6.6.1, with our DFT code for the band gap and the permittivities, and pydefect 0.10.1 for the correction", "known_error": "This sort of defect wasn't checked systematically, but donors' levels deeper than 0.1 eV were 0.3 eV from measured ones on average, and anion vacancies' 0.5 eV; it binds localised holes less deeply than our study in r²SCAN, by up to 2 eV in the widest gaps."}, "notes": ["The remaining notes are on the crystal's structure and ground state.", "r²SCAN puts Cu's and Ag's filled d levels too high, so such a compound's gap is typically 0.6 to 1.1 eV too narrow, and can close."], "caution": "Some of these results are doubtful; see the notes after them.", "values": {"host_band_gap_eV": 2.24, "stable_charges": [0, -1, -2], "further_charges_may_be_stable": true, "transition_levels": [{"charges": "0/-1", "above_valence_band_eV": null, "below_conduction_band_eV": null}, {"charges": "-1/-2", "above_valence_band_eV": 0.73, "below_conduction_band_eV": 1.5}]}, "structure": {"cell": {"a": 5.633, "c": 11.182}, "sites": [["Cu", "2a", 0, 0, 0], ["Zn", "4d", 0, 0.5, 0.25], ["Al", "2b", 0, 0, 0.5], ["Se", "8i", 0.2485, 0.2485, 0.3781]], "relaxed_in": "r²SCAN", "starting_structure": "a calculated one, made by putting other elements into a structure from the Materials Project or the Crystallography Open Database and relaxing it with the learned potential PET-OMat"}, "ground_state": {"method": "r²SCAN", "program": "our DFT code", "energy_above_hull_meV_per_atom": 0, "magnetic_order": "none"}, "notes_on_the_results": {"notes": ["Charges from +2 to −2 were calculated, in a supercell of 48 atoms whose images lie 10.5 Å apart. There, at one mean-value k-point, away from Γ, VASP relaxed 21 defect structures with PBEsol, and then, with r²SCAN, the best at each charge that the defect held. A relaxation stops, often at its first step in the second functional, once it is predicted to gain under 4 meV more in the first or 8 meV in the second, and that gain is counted. One that runs out of steps may have up to 50 meV left. The size correction (after Kumagai and Oba) uses a static permittivity of 9.3.", "VASP then ran HSE06 on three of the defect's structures and on the perfect cell, with the atoms held. Those are the states that were stable in r²SCAN or might become so, and the hybrid hasn't tested any other charge. The valence-band top is the perfect cell's highest level, moved by r²SCAN's step from its k-point to the true top, and the gap of 2.2 eV is HSE06's by our DFT code.", "As the Fermi level rises through the gap, the defect's charge goes from 0 to −1, then −2. (0/−1) isn't settled: at a charge of 0, a further hole may well be held like the one before it, but this method can't show by how much. (−1/−2) lies 0.73 eV above the valence-band top and 1.50 eV below the conduction-band bottom. It isn't known whether the defect can turn positive.", "Counting from the valence-band top, the study from r²SCAN's energies, in the same gap, has (0/−1) not settled; (−1/−2) at 0.87 eV. That study's energy at a charge of −1 isn't plain r²SCAN's, whose self-interaction tends to spread a carrier. The trapped hole's energy is taken from its orbital, as calculated in the same structure without that carrier.", "At a charge of −2, its 4 nearest Se (at first 2.45 Å away) move about 0.1 Å inwards. At a charge of −1, with one unpaired electron and 62% of the atoms' spin on one Cu and two Se, its 4 nearest Se (at first 2.45 Å away) move by up to 0.2 Å inwards.", "With self-interaction taken out, the study in r²SCAN traps a hole 0.87 eV from the valence-band top, at a charge of −1. Methods can differ by half an eV or more on such a carrier, even on one structure.", "At a charge of +1 and 0 at least one starting structure didn't settle, or rearranged the whole cell, and is left out. At a charge of 0 or above, the vacancy's holes can bond the anions around it in many ways. So further starting structures brought those anions together, or moved one towards the empty site. The most promising new structures, if any, were also relaxed in r²SCAN, and count where it finds them clearly lower. A still lower one isn't ruled out.", "The study in r²SCAN has these doubts, which the hybrid hasn't tested. With the Fermi level at the conduction-band bottom, Cu on Zn's site and a distant vacancy of Cu together cost 0.7 eV less, so there this vacancy may turn into such a pair."]}, "run_times": {"this_property": ["Our DFT code, r²SCAN single point (8 atoms, 75 k-points): 11 s on 4 vCPUs (AMD EPYC).", "Our DFT code, HSE06 single point (8 atoms, 75 k-points): 30 s on 16 vCPUs (AMD EPYC).", "Our DFT code, r²SCAN single point with band energies (8 atoms, 5×5×5 k-mesh, bands at 4 k-points): 12 s on 4 vCPUs (AMD EPYC).", "Our DFT code, r²SCAN DFPT Γ-point phonons, permittivity and Born charges with their ground state (8 atoms, 147 k-points, further k-points of its own for the field's response): 46 s on 16 vCPUs (AMD EPYC).", "pydefect, finite-size charge corrections, 23 runs: 2 to 3 s each on 4 vCPUs (AMD EPYC), summing to 52 s.", "Its runs, timed or not, include those on the perfect crystal, and the semilocal search for the defect's structures."]}}